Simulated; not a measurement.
{"formula": "TlCoTiS3", "space_group": "P2_1/m", "property": "magnetic ground state among collinear orders", "method": {"name": "r²SCAN", "program": "dft", "known_error": "On insulators without a U in our tests, it told rightly whether a magnet has a net moment or is an antiferromagnet in 124 of 135, missed measured ordered moments by 0.4 μB on average, and gave an order to 9 of 22 that really have none. Its competing phases and elements may have used any of our builds. Put on one zero, their energies agreed within 0.13 meV per atom in nine of ten, but about one magnetic run in fifty ended in another state."}, "notes": ["The moments are spins alone, and a site's is that within a sphere whose radius is about 0.4 of its atom's shortest bond.", "A label such as S3 counts that element's sites, in the structure's order.", "The values with spin–orbit coupling rest on a further run, with no atom moved and the spins started along c. All the others leave it out.", "r²SCAN's large moments can open a gap in a chalcogenide or pnictide of Fe, Co or Ni that is really a metal, as FeSe is, though a real gap may also be over twice as wide."], "caution": "Some of these results are doubtful; see the notes after them.", "values": {"magnetic_order": "antiferromagnetic", "kind_of_order_is_decided_in_this_method": true, "net_moment_μB_per_formula_unit": 0.0, "site_moments_μB": {"Co": [1.74, -1.74], "Ti": [0.15, -0.15], "S3": [0.03, -0.03]}, "with_spin_orbit": {"sizes_of_spin_moments_μB": {"Co": 1.74, "Ti": 0.15}}, "without_it_on_the_same_k_points": {"sizes_of_spin_moments_μB": {"Co": 1.74, "Ti": 0.15}}, "list_of_orders": [{"order": "the ground state's order (spins opposed in all of the Co–Co pairs at 2.69 Å, none at 7.87 Å and all at 7.97 Å)", "energy_meV_per_magnetic_atom": -68}, {"order": "spins opposed in all of the Co–Co pairs at 2.69 Å, all at 7.87 Å and none at 7.97 Å", "energy_meV_per_magnetic_atom": -67}, {"order": "spins opposed in all of the Co–Co pairs at 2.69 Å, none at 7.87 Å and none at 7.97 Å", "energy_meV_per_magnetic_atom": -67}, {"order": "spins opposed in half of the Co–Co pairs at 2.69 Å, none at 7.87 Å and half at 7.97 Å", "energy_meV_per_magnetic_atom": -64}, {"order": "parallel spins", "energy_meV_per_magnetic_atom": 0}]}, "structure": {"cell": {"a": 7.868, "b": 3.532, "c": 9.889, "beta": 115.16}, "sites": [["Tl", "2e", 0.2946, 0.25, 0.2811], ["Co", "2e", 0.0687, 0.25, 0.6134], ["Ti", "2e", 0.7016, 0.25, 0.1637], ["S", "2e", 0.0906, 0.25, 0.8457], ["S", "2e", 0.5427, 0.25, 0.882], ["S", "2e", 0.7684, 0.25, 0.4236]], "relaxed_in": "r²SCAN", "starting_structure": "a calculated one from the Alexandria database"}, "ground_state": {"method": "r²SCAN", "program": "dft", "energy_above_hull_meV_per_atom": 0}, "notes_on_the_results": {"notes": ["By their coarse meshes of k-points, the list's energies can be several meV off.", "The crystal's relaxation moved far from the starting structure.", "Spins are opposed in all of the Co–Co pairs at 2.69 Å and in none at 3.53 Å. The spins form alternating (001) layers, 2.0 to 6.9 Å apart.", "This is the lowest state found from 27 collinear starts. The list's distances and energies, per Co, are from rougher runs with fewer k-points, on one structure close to the final one. With the two compared states relaxed and with the full k-points, this state lies 53 meV per Co below parallel spins. The list leaves out further states, from +0.1 up. In the list, the state at 0 is a metal.", "By our own fit to the orders' energies, the couplings compete. So a non-collinear order, which this search leaves out, may be lower."]}}